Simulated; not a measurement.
{"material": "amorphous SiO₂/largely crystalline HfO₂ with an oxide layer of 75% Sc and 25% Ga", "family": "dipole layers between amorphous silica and largely crystalline hafnia", "design": {"dopant": "Ga", "codopant": "Sc", "share": 75}, "added_cations_1e14_per_cm2": {"Ga": 1.81, "Sc": 5.44}, "method": "Learned potentials made this structure. NEP89 quenched the two films, and PET-MAD relaxed them, and then, with every mass set to 25 u, melted the middle of the stack at 5000 K, held it at 3200 K for 4.5 ps, cooled it to 1400 K in 9 ps and then to 100 K, and relaxed it. r²SCAN at 500 eV (PAW, Γ point, dipole correction) then relaxed it for up to 12 steps, towards 0.12 eV/Å. Atoms tagged 0 stayed where the potentials put them, and those tagged 2 moved as one body. The undoped stacks' and crystalline oxides' values were calculated beforehand in the DFT code, with the same PAW files. A threshold shift is the vacuum step of a blank, which is the same stack with a layer of HfO₂, less this stack's.", "check_against_measurements": "This method missed its check: for six elements, differences between mean shifts were 0.32 V off, where 0.25 was allowed and predicting no change gives 0.44. That supports a large change's direction, and not its size. The other quantities are unchecked. No measured shift was compared for Ga. Measured with Sc alone, in other stacks: −0.05 V for a whole film of its oxide, with fixed charge taken out (Adachi et al., ECS Transactions 11(4), 157, 2007).", "limits": "There is no silicon channel, gate metal or fixed charge, and the layer was put at the interface by hand. The potentials have no explicit long-range electrostatics. PET-MAD's energies favour large dipoles more than r²SCAN's do, so it probably exaggerates differences between layers. The slab's free faces can set its gap. The melt's height is fixed by an assumed volume for each oxide, which the added thickness mostly repeats.", "note": "This is one small glass. Its step scatters from glass to glass by 0.6 to 1.2 V, depending on the layer, so only the mean of many is a prediction. A state's shares are as the DFT code divides it among the atoms, and another division would give other shares.", "zero_of_the_shifts": "The blank only adds HfO₂ to HfO₂, which should shift nothing, yet its vacuum step lies 0.26 ± 0.05 V from that of the stack with no layer, for an unknown cause. So the zero of these shifts is unsure by about that much, and those from the blank were mostly more negative than the measured ones. This layer's mean shift is negative from the blank and positive from the stack with no layer, so the calculation doesn't show which way it moves a threshold.", "threshold_shift_of_all_cells_V": {"mean": -0.206, "standard_error": 0.065, "cells": 125, "mean_from_the_stack_with_no_layer": 0.062}, "r2SCAN": {"vacuum_step_hafnia_less_silica_eV": -0.077, "slab_gap_eV": 3.434, "highest_filled_state_shares": {"O": 0.95, "Si": 0.0, "Hf": 0.03, "Sc": 0.02, "Ga": 0.01}, "lowest_empty_state_shares": {"O": 0.56, "Si": 0.41, "Hf": 0.0, "Sc": 0.03, "Ga": 0.0}, "threshold_shift_V": -0.697, "largest_force_left_eV_per_angstrom": 0.029, "dopants": {"Ga": {"effective_coordination_number": 3.9, "oxygen_bond_angstrom": 1.838, "share_of_its_oxygens_on_Si": 0.43, "share_of_its_oxygens_on_Hf": 0.43}, "Sc": {"effective_coordination_number": 5.11, "oxygen_bond_angstrom": 2.094, "share_of_its_oxygens_on_Si": 0.48, "share_of_its_oxygens_on_Hf": 0.57}}, "Si_O_Si_bridges": 40, "oxygens_on_one_Si": 15, "O_O_bonds": 0}, "structure_from_the_learned_potentials": {"cell_angstrom": [10.5, 10.5, 29.0], "elements": "O O O O O O Si O O O O Si O Si O O O O O O Si Si O O O Si O O Si Si O O Si O O O Si Si O O O Si O Si O Si O O O O O Si Si Si O O Si Si O Si O Si O Si O O O Si O O O Si O O O Hf O O O Hf Hf Hf O O O Hf Hf O O O O O O O O O O O Hf O O Hf O Hf O Hf O O Hf Hf O O Hf O O Hf Hf Hf O O O O O Hf Hf Hf O O O O O O Hf O O O Hf Hf O O Hf Hf O O O O O Sc O O O Sc Sc Sc Ga Sc O O O O Ga O Sc O", "tags": "10001101011011010100010001101011110100110100101110011000110110110010001012112222121121221212222111111221211221212112211222212111121221121112221211111111111111111111", "positions_angstrom": [[2.059, 5.72, 13.512], [0.661, 9.747, 8.344], [6.392, 0.08, 6.079], [7.056, 6.276, 7.969], [8.566, 0.917, 12.26], [6.535, 4.593, 9.881], [3.548, 4.322, 8.591], [0.415, 0.111, 13.409], [1.014, 5.761, 5.721], [2.527, 8.126, 9.379], [5.134, 3.899, 15.102], [2.032, 4.522, 6.02], [3.709, 5.683, 9.565], [6.51, 8.973, 10.078], [0.21, 8.219, 6.226], [8.583, 1.852, 9.58], [8.786, 9.761, 7.069], [7.052, 2.703, 11.447], [6.623, 9.384, 8.494], [3.448, 2.837, 9.238], [7.683, 5.137, 8.9], [3.679, 7.25, 10.177], [4.848, 4.446, 7.622], [6.923, 8.059, 6.144], [3.56, 4.6, 5.368], [10.458, 5.649, 9.514], [5.314, 4.248, 12.426], [0.083, 6.417, 8.133], [1.866, 9.624, 9.451], [8.781, 2.547, 8.094], [7.63, 7.994, 10.811], [1.14, 2.0, 11.948], [5.543, 8.127, 14.149], [6.315, 7.514, 12.879], [0.452, 0.403, 5.966], [8.416, 2.167, 14.696], [10.4, 6.648, 6.523], [6.131, 1.59, 6.647], [7.396, 4.154, 16.579], [9.088, 7.283, 13.149], [1.228, 3.154, 5.571], [5.801, 3.792, 16.558], [7.602, 1.926, 7.206], [0.953, 1.858, 6.532], [1.035, 5.036, 10.416], [5.069, 4.354, 6.015], [8.919, 5.647, 9.88], [5.082, 8.129, 10.141], [5.228, 5.061, 17.457], [2.431, 1.623, 7.142], [10.278, 2.245, 7.586], [1.511, 0.419, 12.223], [7.744, 1.324, 10.917], [3.51, 1.493, 8.334], [5.62, 2.829, 5.695], [5.017, 1.381, 7.8], [7.746, 7.082, 12.252], [4.754, 3.284, 13.641], [8.871, 6.285, 6.036], [6.639, 4.265, 11.501], [1.242, 10.002, 10.885], [7.275, 6.494, 6.378], [7.593, 5.44, 12.063], [2.657, 7.226, 13.248], [2.263, 4.556, 7.632], [8.531, 4.134, 7.962], [6.723, 0.032, 10.684], [10.399, 9.663, 6.899], [6.222, 5.468, 5.623], [3.064, 0.186, 9.143], [3.181, 7.183, 11.701], [7.186, 9.444, 6.958], [10.43, 4.16, 13.116], [3.967, 10.257, 23.619], [3.449, 0.578, 15.704], [9.139, 8.194, 19.542], [9.203, 2.61, 21.618], [7.463, 7.817, 23.574], [7.469, 10.26, 23.622], [5.714, 3.858, 23.202], [5.767, 2.603, 19.499], [7.466, 1.2, 22.097], [0.559, 10.333, 16.12], [9.42, 4.499, 18.347], [3.965, 2.564, 23.569], [10.342, 9.065, 14.738], [3.969, 6.444, 22.096], [9.216, 0.08, 21.808], [3.958, 6.7, 19.937], [3.964, 5.007, 23.627], [0.348, 9.347, 19.737], [2.209, 2.604, 21.617], [0.469, 5.004, 23.632], [9.211, 7.858, 21.616], [5.718, 0.081, 21.805], [2.156, 1.638, 17.695], [6.475, 7.383, 17.912], [6.371, 7.751, 15.452], [0.192, 0.18, 18.156], [7.511, 6.628, 20.037], [7.394, 1.518, 19.963], [5.719, 9.109, 23.194], [5.712, 2.608, 21.614], [2.241, 2.686, 19.425], [7.464, 5.009, 23.631], [7.546, 5.562, 18.233], [9.027, 6.958, 17.876], [0.459, 2.562, 23.572], [9.213, 3.859, 23.206], [5.849, 8.247, 19.593], [5.718, 5.328, 21.812], [4.073, 9.186, 19.383], [7.466, 6.447, 22.102], [3.192, 3.117, 13.414], [5.759, 9.987, 17.421], [2.22, 9.106, 23.194], [0.47, 6.441, 22.099], [7.293, 8.934, 16.772], [8.352, 9.703, 15.066], [2.225, 7.853, 21.61], [7.459, 2.566, 23.574], [3.973, 7.815, 23.567], [9.218, 5.332, 21.819], [2.11, 8.19, 19.45], [3.966, 1.195, 22.094], [0.282, 5.946, 17.558], [3.99, 3.843, 19.667], [9.054, 9.517, 17.848], [0.491, 1.649, 19.895], [0.475, 7.812, 23.566], [5.471, 1.789, 13.678], [2.218, 5.326, 21.809], [9.217, 9.111, 23.199], [0.45, 6.8, 19.825], [2.206, 6.869, 17.856], [0.467, 10.253, 23.625], [3.55, 5.421, 18.5], [3.875, 0.158, 17.919], [3.949, 1.322, 19.692], [2.214, 0.078, 21.806], [0.465, 1.194, 22.099], [2.215, 3.858, 23.202], [2.119, 9.669, 18.038], [5.719, 7.857, 21.61], [0.078, 7.391, 15.799], [1.758, 4.385, 18.434], [0.568, 2.427, 15.173], [0.074, 5.993, 14.174], [5.456, 2.45, 17.443], [10.37, 4.898, 15.903], [7.133, 4.012, 19.44], [9.342, 3.167, 16.266], [8.98, 2.783, 19.488], [1.717, 3.994, 12.33], [1.75, 1.277, 15.835], [10.062, 2.162, 13.427], [7.444, 9.256, 19.868], [3.97, 7.67, 14.128], [1.34, 8.099, 13.59], [9.51, 1.833, 17.758], [4.187, 0.441, 14.008], [5.623, 9.777, 14.027], [7.38, 0.691, 13.958], [3.016, 0.126, 12.696]]}, "structure_after_r2SCAN": {"cell_angstrom": [10.5, 10.5, 29.0], "elements": "O O O O O O Si O O O O Si O Si O O O O O O Si Si O O O Si O O Si Si O O Si O O O Si Si O O O Si O Si O Si O O O O O Si Si Si O O Si Si O Si O Si O Si O O O Si O O O Si O O O Hf O O O Hf Hf Hf O O O Hf Hf O O O O O O O O O O O Hf O O Hf O Hf O Hf O O Hf Hf O O Hf O O Hf Hf Hf O O O O O Hf Hf Hf O O O O O O Hf O O O Hf Hf O O Hf Hf O O O O O Sc O O O Sc Sc Sc Ga Sc O O O O Ga O Sc O", "tags": "10001101011011010100010001101011110100110100101110011000110110110010001012112222121121221212222111111221211221212112211222212111121221121112221211111111111111111111", "positions_angstrom": [[1.828, 5.653, 13.367], [0.661, 9.747, 8.344], [6.392, 0.08, 6.079], [7.056, 6.276, 7.969], [8.466, 0.76, 12.141], [6.524, 4.52, 9.813], [3.548, 4.322, 8.591], [0.301, 0.111, 13.306], [1.014, 5.761, 5.721], [2.495, 8.109, 9.275], [4.789, 3.935, 14.832], [2.032, 4.522, 6.02], [3.702, 5.68, 9.537], [6.396, 8.986, 10.05], [0.21, 8.219, 6.226], [8.538, 1.825, 9.552], [8.786, 9.761, 7.069], [7.064, 2.681, 11.457], [6.623, 9.384, 8.494], [3.448, 2.837, 9.238], [7.683, 5.137, 8.9], [3.607, 7.24, 10.121], [4.848, 4.446, 7.622], [6.923, 8.059, 6.144], [3.56, 4.6, 5.368], [10.428, 5.65, 9.5], [5.129, 4.135, 12.195], [0.083, 6.417, 8.133], [1.864, 9.608, 9.42], [8.781, 2.547, 8.094], [7.517, 7.996, 10.742], [0.909, 1.954, 11.738], [5.28, 8.05, 13.978], [6.022, 7.498, 12.652], [0.452, 0.403, 5.966], [8.133, 2.157, 14.437], [10.4, 6.648, 6.523], [6.131, 1.59, 6.647], [7.007, 4.104, 16.315], [8.84, 7.341, 13.067], [1.228, 3.154, 5.571], [5.414, 3.773, 16.298], [7.602, 1.926, 7.206], [0.953, 1.858, 6.532], [1.029, 4.979, 10.323], [5.069, 4.354, 6.015], [8.897, 5.67, 9.894], [4.981, 8.146, 10.078], [4.835, 5.046, 17.182], [2.431, 1.623, 7.142], [10.278, 2.245, 7.586], [1.352, 0.41, 12.089], [7.658, 1.282, 10.849], [3.51, 1.493, 8.334], [5.62, 2.829, 5.695], [5.017, 1.381, 7.8], [7.516, 7.088, 12.168], [4.512, 3.214, 13.413], [8.871, 6.285, 6.036], [6.541, 4.214, 11.433], [1.127, 9.915, 10.806], [7.275, 6.494, 6.378], [7.408, 5.439, 12.026], [2.416, 7.161, 13.119], [2.263, 4.556, 7.632], [8.531, 4.134, 7.962], [6.55, 0.054, 10.642], [10.399, 9.663, 6.899], [6.222, 5.468, 5.623], [3.064, 0.186, 9.143], [3.025, 7.157, 11.604], [7.186, 9.444, 6.958], [10.171, 4.139, 12.864], [3.494, 10.221, 23.318], [3.062, 0.503, 15.482], [8.696, 8.174, 19.256], [8.731, 2.574, 21.316], [6.991, 7.781, 23.272], [6.996, 10.223, 23.32], [5.242, 3.822, 22.9], [5.32, 2.598, 19.216], [6.993, 1.163, 21.795], [0.134, 10.302, 15.886], [8.984, 4.484, 18.075], [3.492, 2.528, 23.267], [10.024, 8.988, 14.482], [3.497, 6.408, 21.794], [8.744, 0.044, 21.506], [3.501, 6.666, 19.64], [3.491, 4.971, 23.326], [-0.092, 9.311, 19.468], [1.737, 2.568, 21.315], [-0.003, 4.968, 23.33], [8.739, 7.822, 21.315], [5.246, 0.045, 21.503], [1.741, 1.604, 17.422], [6.015, 7.368, 17.629], [6.19, 7.595, 15.191], [-0.241, 0.161, 17.899], [7.052, 6.6, 19.737], [6.93, 1.497, 19.663], [5.246, 9.073, 22.892], [5.24, 2.571, 21.312], [1.801, 2.666, 19.132], [6.992, 4.973, 23.33], [7.106, 5.552, 17.938], [8.576, 6.956, 17.563], [-0.013, 2.526, 23.271], [8.741, 3.823, 22.905], [5.405, 8.212, 19.311], [5.245, 5.292, 21.51], [3.638, 9.164, 19.11], [6.994, 6.411, 21.8], [2.967, 3.018, 13.156], [5.324, 9.951, 17.085], [1.747, 9.07, 22.893], [-0.002, 6.405, 21.798], [6.903, 8.909, 16.529], [8.036, 9.663, 14.826], [1.753, 7.817, 21.308], [6.986, 2.53, 23.273], [3.501, 7.779, 23.266], [8.745, 5.296, 21.518], [1.685, 8.168, 19.164], [3.493, 1.159, 21.793], [-0.137, 5.936, 17.334], [3.541, 3.834, 19.367], [8.629, 9.502, 17.585], [0.042, 1.626, 19.599], [0.002, 7.776, 23.264], [5.238, 1.736, 13.541], [1.745, 5.29, 21.508], [8.744, 9.074, 22.898], [-0.017, 6.757, 19.509], [1.786, 6.852, 17.588], [-0.005, 10.217, 23.323], [3.123, 5.397, 18.193], [3.445, 0.121, 17.655], [3.506, 1.309, 19.41], [1.742, 0.042, 21.504], [-0.007, 1.158, 21.797], [1.743, 3.822, 22.9], [1.685, 9.639, 17.77], [5.246, 7.82, 21.308], [-0.213, 7.372, 15.582], [1.329, 4.361, 18.132], [0.258, 2.443, 14.96], [-0.192, 5.927, 13.978], [5.023, 2.433, 17.151], [9.991, 4.884, 15.657], [6.686, 3.994, 19.142], [8.974, 3.159, 16.025], [8.52, 2.761, 19.202], [1.497, 3.935, 12.17], [1.354, 1.19, 15.568], [9.815, 2.137, 13.225], [6.995, 9.23, 19.562], [3.711, 7.597, 14.03], [1.086, 8.033, 13.372], [9.06, 1.804, 17.486], [3.947, 0.396, 13.879], [5.354, 9.701, 13.916], [7.129, 0.638, 13.771], [2.881, 0.141, 12.481]]}, "run_times": ["melt and quench of 2 cells with the learned potential PET-MAD, 64 runs (164 atoms): 4,152 to 5,146 s each on 4 vCPUs (AMD EPYC).", "r²SCAN relaxation, 127 runs (164 atoms): 97 to 1,127 s each on 16 vCPUs (AMD EPYC, Intel Xeon).", "HSE06 single point, 4 runs (164 atoms): 407 to 981 s each on 16 vCPUs (AMD EPYC, Intel Xeon)."]}